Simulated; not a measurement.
{"formula": "ZnCl2·3H2O", "space_group": "P-1", "property": "orbital make-up of the electronic states", "method": {"name": "r²SCAN+rVV10, with Löwdin's projections of the states", "program": "our DFT code", "known_error": "In our tests on 61 crystals, our DFT code and VASP agreed within 0.05 eV on a centre and 1 point on a share nine times in ten, but another choice of orbitals often changes a share by 10 to 60% of itself, and typically moves a centre by 0.1 eV, or by 0.3 for an early metal's d and 0.7 for a metal's p."}, "notes": ["Our DFT code projects the states on free atoms' orbitals, made orthogonal by Löwdin's method, and our own script averages over energy, so counts and shares are approximate.", "A shell's centre is the mean energy of the middle 80% of its filled states, over all its element's atoms, and its marks are the means around their 10% and 90% points. Its count includes its share of the bonds, so a formally empty shell has one too.", "What a shell has below the lowest energy that is counted, as in the 2s bands of N, O and F, is left out, so its count can be short.", "In our tests against measurement (in arXiv:1505.05245 and arXiv:2007.11150), r²SCAN put the d states of Zn and Cd 1.6 to 3.2 eV too high.", "Energies are from the valence-band top, and states are counted down to −12 eV, or −17 for Zn 3d. A shell may have gaps between its marks, so its centre is a mean and needn't be a level. Weight in a distant band can pull a mark far out, and the centre too.", "The shares of the highest filled and the lowest empty state are means over any states that are degenerate with them. Those within 0.3 eV can differ, since a flatter band nearby can outweigh that state.", "The remaining notes are on the crystal's structure and ground state.", "In a crystal of molecules, the gap in r²SCAN+rVV10 was typically 35 to 45% narrower than by G₀W₀ in our tests."], "caution": "Some of these results are doubtful; see the notes after them.", "structure": {"cell": {"a": 6.298, "b": 6.513, "c": 14.021, "alpha": 91.69, "beta": 99.3, "gamma": 95.4}, "sites": [["Zn", "1a", 0, 0, 0], ["Zn", "1b", 0, 0, 0.5], ["Zn", "2i", 0.3789, 0.6018, 0.2589], ["O", "2i", 0.075, 0.7097, 0.4571], ["O", "2i", 0.0928, 0.0823, 0.8665], ["O", "2i", 0.0824, 0.7075, 0.9747], ["O", "2i", 0.1076, 0.9517, 0.6465], ["O", "2i", 0.3091, 0.1169, 0.4935], ["O", "2i", 0.3148, 0.0959, 0.0667], ["H", "2i", 0.0123, 0.9065, 0.1913], ["H", "2i", 0.0371, 0.6423, 0.393], ["H", "2i", 0.0781, 0.6619, 0.9077], ["H", "2i", 0.0519, 0.8269, 0.6746], ["H", "2i", 0.178, 0.6318, 0.496], ["H", "2i", 0.2049, 0.1961, 0.8671], ["H", "2i", 0.2114, 0.6601, 0.0119], ["H", "2i", 0.2642, 0.9618, 0.6656], ["H", "2i", 0.3613, 0.2434, 0.0728], ["H", "2i", 0.361, 0.0448, 0.1306], ["H", "2i", 0.3657, 0.0898, 0.4344], ["H", "2i", 0.3556, 0.26, 0.5153], ["Cl", "2i", 0.0319, 0.462, 0.2487], ["Cl", "2i", 0.379, 0.9517, 0.2816], ["Cl", "2i", 0.4206, 0.5337, 0.6168], ["Cl", "2i", 0.4958, 0.5667, 0.1158]], "relaxed_in": "r²SCAN+rVV10", "starting_structure": "a measured one from the Crystallography Open Database"}, "values": {"filled_shells": {"Zn 3d": {"electrons_per_atom": 10.0, "centre_eV": -4.09, "lower_mark_eV": -5.1, "upper_mark_eV": -1.6}, "O 2p": {"electrons_per_atom": 5.1, "centre_eV": -4.04, "lower_mark_eV": -7.4, "upper_mark_eV": -0.9}, "H 1s": {"electrons_per_atom": 0.4, "centre_eV": -6.88, "lower_mark_eV": -7.6, "upper_mark_eV": -3.3}, "Cl 3p": {"electrons_per_atom": 5.6, "centre_eV": -1.18, "lower_mark_eV": -3.3, "upper_mark_eV": -0.3}}, "shares_within_0.3_eV_of_the_valence_band_top_percent": {"Cl 3p": 90, "Zn 3d": 5, "O 2p": 4, "the rest": 1}, "shares_within_0.3_eV_of_the_conduction_band_bottom_percent": {"H 1s": 35, "Cl 3p": 5, "O 2p": 2, "the rest": 58}, "shares_of_the_highest_filled_state_percent": {"Cl 3p": 93, "Zn 3d": 5, "O 2p": 2, "the rest": 1}, "shares_of_the_lowest_empty_state_percent": {"H 1s": 36, "Cl 3p": 4, "O 2p": 1, "the rest": 59}}, "ground_state": {"method": "r²SCAN+rVV10", "program": "our DFT code", "energy_above_hull_meV_per_atom": 0, "magnetic_order": "none"}, "notes_on_the_results": {"notes": ["The rest of the states lies in shells that aren't named, such as most elements' outer s, or in no orbital, as between the atoms. At the conduction-band bottom it is so large that the named shells are a poor description. Most metals' empty p shells aren't projected on, so their neighbours' counts and shares take in part of that weight."]}, "run_times": {"this_property": ["Our DFT code, r²SCAN+rVV10 single point with density of states (48 atoms, 48 k-points, 324-point k-mesh for the density of states): 94 s on 16 vCPUs (AMD EPYC)."]}}